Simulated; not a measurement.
{"formula": "C9H13ClNO2P", "space_group": "P-1", "property": "spin–orbit splittings at the band edges", "method": {"name": "r²SCAN with spin–orbit coupling", "program": "dft", "known_error": "In our tests on 11 semiconductors with no atom heavier than tellurium, r²SCAN's split-off energies were typically 5% under the measured ones (in Carrier and Wei, arXiv:cond-mat/0403409), while its gaps are usually too narrow, and its spin splittings have had only one test against measurement (Sakano et al., arXiv:1205.3005)."}, "notes": ["The bands, and so the gap, were made self-consistent with spin–orbit coupling, with no atom moved.", "The crystal has an inversion, which with time reversal keeps every level twofold, so no band's spins are split.", "Coordinates of k are in the reciprocal axes of the conventional cell.", "The remaining notes are on the crystal's structure and ground state.", "In a crystal of molecules, the gap in r²SCAN+rVV10 was typically 35 to 45% narrower than by G₀W₀ in our tests."], "structure": {"cell": {"a": 5.991, "b": 6.738, "c": 14.091, "alpha": 99.63, "beta": 97.42, "gamma": 104.73}, "sites": [["C", "2i", 0.0089, 0.2648, 0.1031], ["C", "2i", 0.1398, 0.343, 0.6385], ["C", "2i", 0.2226, 0.5272, 0.6055], ["C", "2i", 0.3015, 0.2575, 0.6833], ["C", "2i", 0.3807, 0.4679, 0.3387], ["C", "2i", 0.3746, 0.805, 0.8459], ["C", "2i", 0.4506, 0.1783, 0.4198], ["C", "2i", 0.4589, 0.6499, 0.3041], ["C", "2i", 0.4619, 0.6234, 0.6155], ["H", "2i", 0.0465, 0.7325, 0.3701], ["H", "2i", 0.0345, 0.4339, 0.1234], ["H", "2i", 0.0721, 0.7891, 0.9745], ["H", "2i", 0.0984, 0.5985, 0.5719], ["H", "2i", 0.1787, 0.2336, 0.1145], ["H", "2i", 0.1934, 0.3928, 0.328], ["H", "2i", 0.346, 0.0528, 0.3588], ["H", "2i", 0.3382, 0.7192, 0.2666], ["H", "2i", 0.3554, 0.638, 0.8224], ["H", "2i", 0.3391, 0.1996, 0.4741], ["H", "2i", 0.4043, 0.8722, 0.547], ["H", "2i", 0.4623, 0.8568, 0.9226], ["H", "2i", 0.4827, 0.8912, 0.8016], ["P", "2i", 0.1161, 0.0605, 0.8118], ["O", "2i", 0.1164, 0.9049, 0.1904], ["O", "2i", 0.2253, 0.0694, 0.7151], ["N", "2i", 0.1414, 0.8382, 0.8348], ["Cl", "2i", 0.3612, 0.2957, 0.9131]], "relaxed_in": "r²SCAN+rVV10", "starting_structure": "a measured one from the Crystallography Open Database"}, "values": {"r²SCAN_gap_without_the_coupling_eV": 4.42, "r²SCAN_gap_with_the_coupling_eV": 4.42, "valence_top_at": "Γ", "conduction_bottom_at": "near k = (0.17, −0.08, 0.42)", "valence_spin_splitting_meV": 0, "valence_spin_splitting_coefficient_α_eV_Å": 0, "conduction_spin_splitting_meV": 0, "conduction_spin_splitting_coefficient_α_eV_Å": 0}, "ground_state": {"method": "r²SCAN+rVV10", "program": "dft", "energy_above_hull_meV_per_atom": 168, "magnetic_order": "none"}, "notes_on_the_results": {"notes": ["Without the coupling, neither edge is a threefold level that lies clear of the other bands, so no split-off energy is given."]}, "run_times": {"this_property": ["r²SCAN single point, 2 runs (54 atoms): 4 s (24 k-points) and 11 s (84 k-points) on 16 vCPUs (AMD EPYC).", "r²SCAN single point with band energies, 2 runs (54 atoms, 24 k-points): 9 s (bands at 45 k-points) and 13 s (bands at 79 k-points) on 16 vCPUs (AMD EPYC).", "r²SCAN+SOC single point with band energies (54 atoms, 24 k-points, with a search for the band edges over many further k-points): 15 s on 16 vCPUs (AMD EPYC).", "Together these used 14 vCPU-minutes."]}}